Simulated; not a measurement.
{"formula": "Li2HfF6", "space_group": "P-31m", "property": "point defect", "of": {"defect": "interstitial Hf"}, "method": {"name": "r²SCAN supercell at one k-point, searched from several starting structures in PBEsol, corrected for its size, and set against HSE06's band edges", "program": "VASP 6.6.1, with our DFT code for the band edges and the permittivity, and pydefect 0.10.1 for the correction"}, "notes": ["Charges from +4 to −2 were calculated, in a supercell of 72 atoms whose images lie 9.9 Å apart. There, at one mean-value k-point, away from Γ, VASP relaxed 19 defect structures with PBEsol, and then, with r²SCAN, the best at each charge that the defect held. A relaxation stops, often at its first step in the second functional, once it is predicted to gain under 4 meV more in the first or 8 meV in the second, and that gain is counted. One that runs out of steps may have up to 50 meV left. The size correction (after Kumagai and Oba) uses a static permittivity of 7.9 to 9.8 by axis.", "Where Hf has a partly filled d or f shell, its levels are less sure, since r²SCAN misplaces such a shell.", "The remaining notes are on the crystal's structure and ground state.", "The gap of a halide in r²SCAN is typically 25 to 35% too narrow, by our tests."], "caution": "Some of these results are doubtful; see the notes after them.", "values": {"host_band_gap_eV": 9.9, "growth_for_these_energies": {"favours_the_defect": "most", "chemical_potentials_from_elements_at_0_K_eV": {"Hf": 0.0}, "in_equilibrium_with": ["elemental Hf"]}, "opposite_growth": {"chemical_potentials_from_elements_at_0_K_eV": {"Hf": -16.29}, "in_equilibrium_with": ["F₂ gas at 1000 K and 1 bar", "solid Li₄HfF₈ (structure by analogy)"], "adds_to_formation_energy_eV": 16.29}, "unpaired_electrons": {"+4": 0, "+3": 1, "+2": 0, "+1": 1, "0": 2, "-1": 1, "-2": 0}}, "structure": {"cell": {"a": 4.942, "c": 4.62}, "sites": [["Li", "2c", "1/3", "2/3", 0], ["Hf", "1b", 0, 0, 0.5], ["F", "6k", 0.3293, 0, 0.2442]], "relaxed_in": "r²SCAN", "starting_structure": "a measured one from the Crystallography Open Database"}, "ground_state": {"method": "r²SCAN", "program": "our DFT code", "energy_above_hull_meV_per_atom": 0, "magnetic_order": "none"}, "notes_on_the_results": {"notes": ["Aligned by the mean electrostatic potential, HSE06's valence-band top lies 1.06 eV below r²SCAN's, and its conduction-band bottom 0.59 eV above r²SCAN's, whose gap is 8.25 eV with the supercell's settings. These values leave out spin–orbit coupling, which narrows the ground state's gap by 0.08 eV. Unless it is said below, a deep level stays put while those edges move, so its depth changes by that edge's shift.", "At a charge of +4, it has 6 F at 2.00 Å, and 2 Li atoms have moved 1.9 to 2.0 Å away from it. At a charge of +3, with one unpaired electron and 88% of the atoms' spin on two Hf, it has 7 F at 2.02 to 2.24 Å, and one Li atom has moved 2.0 Å away from it. At a charge of +2, it has 6 F at 1.92 to 2.27 Å, and one Li atom has moved 1.5 Å away from it. At a charge of +1, with one unpaired electron and 90% of the atoms' spin on three Hf, it has 6 F at 2.08 to 2.19 Å. At a charge of 0, with two unpaired electrons and 86% of the atoms' spin on three Hf, it has 6 F at 2.14 to 2.25 Å.", "At a charge of +3 the defect can capture a hole from the valence-band top, which frees 5.64 eV. The atoms then rearrange, by 11.8 amu^½ Å in mass-weighted distance, and give 2.16 eV to phonons, so the emission peaks at 3.48 eV. Of that relaxation, 0.59 eV is the correction for the cell's size, mostly for the ions' polarisation beyond it. The motion and its forces are only those within the cell. An atom moves by 1.5 Å or more, so that distance is too long if a like site lies nearer. By the forces that set off that motion, the phonons' mean energy is 49 meV, and so the Huang–Rhys factor is 44. That makes the band 0.77 eV wide at half its height in the cold, and 0.89 eV at 300 K. The two states' parabolas cross 1.4 eV up, which is the classical barrier to capture without light. Any error in HSE06's gap passes into these energies. One pair of parabolas doesn't describe so long a move, so the phonons' energy, the Huang–Rhys factor and the barrier can't be trusted. This isn't the light of a transition within Hf's own d or f shells, which wasn't calculated. The hole is taken from its band's edge, though by this method it first traps itself in this crystal, by 2.02 eV, which would lower the zero-phonon line by as much. In our tests in GaN, this method's emission peaks were 0.15 to 0.9 eV too low.", "F₂ is taken as no richer than at 1000 K and 1 bar, and all else is at 0 K. With the Fermi level less than 5.45 eV above the valence-band top its energy is below zero, so it would form until it had pushed the Fermi level back.", "The size correction reaches 4.8 eV, so the energy at a charge of +4 and +3 is less sure. By this method, the last electron at a charge of −1 and −2 is bound hardly more deeply, if at all, than one that traps itself in the perfect crystal, which gains 1.51 eV with its self-interaction avoided. So it may belong or pass to the host, and those charges may not be stable. Its structure at a charge of −1 and −2 isn't described here, and may differ by bonds that are broken or made. Each charge's spin was chosen at a k-point that splits degenerate levels, and in PBEsol unless another came close there, so a higher one may be the true one. Only its likeliest places were calculated, so a lower one may have been missed. At a charge of +3 it has pushed one Li so far that it may have taken that atom's site, and left that atom as the interstitial. The two may then cost less apart. Only the nearest neighbours are listed, so longer bonds may be left out. HSE06 often makes so wide a gap too narrow, by a few tenths of an eV or, in the widest, by over 2 eV, so levels may lie further from one edge or both than is given, and one just inside the true gap may be missed. The edges' error also passes into the formation energies of charged states, and of those with a shallow or localised carrier.", "The remaining notes are on the crystal's structure and ground state.", "Learned potentials relaxed some other structures of this formula and put them higher, and DFT didn't calculate them, so one may still be lower."], "on_the_method": {"known_error": "This sort of defect wasn't checked systematically, but donors' levels deeper than 0.1 eV were 0.4 eV from measured ones on average, and anion vacancies' 0.6 eV; formation energies were 0.5 eV off for Schottky and Frenkel pairs, nearly all in halides, and a like calculation of neutral oxygen vacancies was 0.8 eV off."}}, "run_times": {"this_property": ["Our DFT code, r²SCAN single point (9 atoms, 5×5×5 k-mesh): 7 s on 4 vCPUs (Intel Xeon).", "Our DFT code, HSE06 single point with band energies (9 atoms, 4×4×4 k-mesh, bands at 2 k-points): 8 s on 16 vCPUs (AMD EPYC).", "Our DFT code, r²SCAN single point with band energies (9 atoms, 252 k-points, bands at 4 k-points): 10 s on 4 vCPUs (Intel Xeon).", "Our DFT code, r²SCAN DFPT Γ-point phonons, permittivity and Born charges with their ground state (9 atoms, 5×5×5 k-mesh, further k-points of its own for the field's response): 13 s on 16 vCPUs (Intel Xeon).", "pydefect, finite-size charge corrections, 24 runs: 2 to 3 s each on 4 vCPUs (AMD EPYC), summing to 50 s.", "Its runs, timed or not, include those on the perfect crystal, and any on an element, but not those behind its hull of competing phases."]}}